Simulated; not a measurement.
{"formula": "Ba2YV3O11", "space_group": "P2_1/c", "property": "effective masses", "method": {"name": "r²SCAN without spin–orbit coupling or phonons, as the bare bands' conductivity masses, averaged over each edge's carriers at 300 K", "program": "The DFT code and BoltzTraP2 26.3.1"}, "notes": ["A carrier's mass is the harmonic mean over directions.", "The distance to the next band is the least at one k-point, among the states within 0.1 eV of the edge.", "Values are capped at 50 mₑ. A heavier mass is only rough, and the interpolation's noise can make it far too light.", "Coordinates of k are in the reciprocal axes of the conventional cell.", "The remaining notes are on the crystal's structure and ground state.", "In our tests on thirteen oxides of pentavalent V, the gap in r²SCAN was from 13% narrower than the measured one to 30% wider, and more often wider."], "caution": "Some of these results are doubtful; see the notes after them.", "structure": {"cell": {"a": 12.334, "b": 7.672, "c": 11.171, "beta": 104.03}, "sites": [["Ba", "4e", 0.0535, 0.2445, 0.3916], ["Ba", "4e", 0.2735, 0.7252, 0.9462], ["Y", "4e", 0.4888, 0.0099, 0.2177], ["V", "4e", 0.181, 0.0166, 0.1752], ["V", "4e", 0.1911, 0.022, 0.6776], ["V", "4e", 0.4074, 0.2449, 0.9802], ["O", "4e", 0.1068, 0.5607, 0.7708], ["O", "4e", 0.1191, 0.5618, 0.0436], ["O", "4e", 0.1218, 0.5588, 0.5352], ["O", "4e", 0.1325, 0.5541, 0.286], ["O", "4e", 0.1645, 0.2518, 0.6684], ["O", "4e", 0.2877, 0.1455, 0.449], ["O", "4e", 0.3141, 0.5589, 0.723], ["O", "4e", 0.3271, 0.5434, 0.2079], ["O", "4e", 0.3865, 0.0297, 1.0029], ["O", "4e", 0.4801, 0.2317, 0.3634], ["O", "4e", 0.4927, 0.2006, 0.6233]], "relaxed_in": "r²SCAN", "starting_structure": "a calculated one from the Materials Project"}, "values": {"electron_mass_mₑ": 6.6, "electron_masses_by_direction_mₑ": {"along b": 2.9, "at 2° from c": 11, "at 2° from the normal to the bc plane": "over 50"}, "electron_density_of_states_mass_mₑ": 9.1, "effective_density_of_conduction_states_at_300_K_per_cm3": 6.8e+20, "conduction_bottom_at": "near k = (0, 0.43, 0)", "distance_to_the_next_conduction_band_eV": 0.0, "hole_mass_mₑ": 8.5, "hole_masses_by_direction_mₑ": {"along b": 4.7, "at 2° from c": 8.8, "at 2° from the normal to the bc plane": 34}, "hole_density_of_states_mass_mₑ": 9.6, "effective_density_of_valence_states_at_300_K_per_cm3": 7.4e+20, "valence_top_at": "near k = (0, 0.43, 0)", "distance_to_the_next_valence_band_eV": 0.0}, "ground_state": {"method": "r²SCAN", "program": "dft", "energy_above_hull_meV_per_atom": 8, "magnetic_order": "none"}, "notes_on_the_results": {"notes": ["Electrons, whose edge lies at a point near k = (0, 0.43, 0): 2.87 mₑ along b, 10.8 at 2° from c and 63 at 2° from the normal to the bc plane, with a harmonic mean of 6.57. Their density-of-states mass, with all bands and valleys, is 9.06 mₑ. At the edge's own wavevector, the next band lies 0.01 eV higher. Among the states within 0.1 eV of the edge, that vertical distance falls to zero."], "on_the_method": {"known_error": "We have no test on bands as narrow as its electrons' and holes', whose masses depend strongly on the functional, and whose real carriers often hop as small polarons."}}, "run_times": {"this_property": ["r²SCAN single point with band energies, 8 runs (68 atoms, 12 k-points): from 13 s (bands at 1 k-point) to 5.4 min (bands at 160 k-points) on 16 vCPUs (Intel Xeon), summing to 24 min.", "BoltzTraP2, band interpolation and Boltzmann transport (68 atoms, 38 bands, 195 irreducible k-points): 6 s on 4 vCPUs (AMD EPYC).", "Together these used 6.4 vCPU-hours."]}}